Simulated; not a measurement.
{"formula": "InAlN2", "space_group": "I-42d", "property": "band gap", "method": {"name": "HSE06, without phonons or spin–orbit coupling, but for the values that name the coupling", "program": "dft", "known_error": "In our tests on 150 semiconductors to which it gave 1 to 4 eV, HSE06 missed the measured gap by 0.3 eV on average, and was up to about 1 eV too narrow in ionic ones."}, "values": {"band_gap_eV": 2.54, "gap_type": "direct", "valence_top_at": "Γ", "conduction_bottom_at": "Γ", "least_direct_gap_eV": 2.54, "band_gap_with_spin_orbit_eV": 2.54}, "measured": ["Measured on Al0.5In0.5N (alloy, wurtzite, P63mc): optical gap 2.56 eV (film, sputtered on sapphire, degenerate n-type 10^20-10^21 cm-3, Burstein-Moss shifted)."], "structure": {"cell": {"a": 4.707, "c": 9.184}, "sites": [["In", "4a", 0, 0, 0], ["Al", "4b", 0, 0, 0.5], ["N", "8d", 0.2985, 0.25, 0.125]], "relaxed_in": "r²SCAN", "starting_structure": "a calculated one from the Alexandria database"}, "ground_state": {"method": "r²SCAN", "program": "dft", "energy_above_hull_meV_per_atom": 35, "band_gap_eV": 1.81, "magnetic_order": "none"}, "notes_on_the_results": {"notes": ["Spin–orbit coupling doesn't change the gap in r²SCAN on this structure, and so is taken not to change HSE06's.", "The remaining notes are on the crystal's structure and ground state.", "Another structure of this formula, one from the Materials Project in space group Pna2_1, lies 22 meV per atom below the crystal."]}, "run_times": {"this_property": ["HSE06 single point with band energies (8 atoms, 5×5×5 k-mesh, bands at 3 k-points): 13 s on 16 vCPUs (AMD EPYC).", "r²SCAN+SOC single point with band energies (8 atoms, 5×5×5 k-mesh, with a search for the band edges over many further k-points): 8 s on 16 vCPUs (AMD EPYC).", "Together these used 5.6 vCPU-minutes.", "Of these, the runs added for a study of the band edges with spin–orbit coupling (methods run: r²SCAN+SOC) used 2.1 vCPU-minutes.", "A calculation may also rest on runs that weren't added for it."]}}